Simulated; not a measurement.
{"formula": "ScRh6Ga5", "space_group": "Cmmm", "property": "electric field gradients and quadrupole couplings", "method": {"name": "r²SCAN", "program": "dft", "known_error": "In our tests on 74 crystals, 83 quadrupole couplings of various elements lay typically 10% from the measured ones, and within 25% four times in five, though small ones can be far off."}, "notes": ["The gradients are for atoms at rest. Vzz is the tensor's principal value of largest size. A coupling is the size of eQVzz/h, for the isotope's tabulated quadrupole moment Q (Stone, IAEA, INDC(NDS)-0833, 2021). A site's number counts its element's sites in the structure's order."], "caution": "Some of these results are doubtful; see the notes after them.", "structure": {"cell": {"a": 4.285, "b": 12.842, "c": 6.076}, "sites": [["Sc", "2a", 0, 0, 0], ["Rh", "4l", 0, 0.5, 0.2618], ["Rh", "8n", 0, 0.1709, 0.254], ["Ga", "2d", 0, 0, 0.5], ["Ga", "4i", 0, 0.3361, 0], ["Ga", "4j", 0, 0.3347, 0.5]], "relaxed_in": "r²SCAN", "starting_structure": "a calculated one from the Alexandria database"}, "values": {"sites": {"Sc": {"Vzz_1e21_V_per_m2": -0.18, "asymmetry": 0.06, "isotope": "45Sc", "quadrupole_coupling_size_MHz": 0.933, "highest_NQR_line_MHz": 0.2}, "Rh1": {"Vzz_1e21_V_per_m2": 2.43, "asymmetry": 0.29}, "Rh2": {"Vzz_1e21_V_per_m2": 2.31, "asymmetry": 0.24}, "Ga1": {"Vzz_1e21_V_per_m2": -3.89, "asymmetry": 0.7, "Vzz_axis": "along c", "isotope": "69Ga", "quadrupole_coupling_size_MHz": 16.1, "highest_NQR_line_MHz": 8.67}, "Ga2": {"Vzz_1e21_V_per_m2": 1.91, "asymmetry": 0.01, "Vzz_axis": "along c", "isotope": "69Ga", "quadrupole_coupling_size_MHz": 7.89, "highest_NQR_line_MHz": 3.95}, "Ga3": {"Vzz_1e21_V_per_m2": -0.84, "asymmetry": 0.81, "Vzz_axis": "along b", "isotope": "69Ga", "quadrupole_coupling_size_MHz": 3.48, "highest_NQR_line_MHz": 1.92}}}, "ground_state": {"method": "r²SCAN", "program": "dft", "energy_above_hull_meV_per_atom": 0, "magnetic_order": "none"}, "notes_on_the_results": {"notes": ["By Löwdin's projections, Ga1's p orbital along the axis of Vzz holds 0.84 electrons, and the two across it 0.70 each on average; Ga2's p orbital along the axis of Vzz holds 0.71 electrons, and the two across it 0.77 each on average; Ga3's p orbital along the axis of Vzz holds 0.74 electrons, and the two across it 0.73 each on average. These counts move charge from anions to cations, so they compare only between sites with like neighbours, and to about 0.03 electron. In our tests an imbalance of under 0.2 electron followed the gradient poorly.", "At Sc, Rh1 and Rh2, a coarser mesh of k-points may change the gradient by up to a quarter, or by 0.04 × 10²¹ V/m² where it is small.", "Where the asymmetry is near 1, Vzz's sign and axis say little."]}, "run_times": {"this_property": ["r²SCAN single point with electric field gradients (12 atoms, 1,050 k-points): 13 s on 16 vCPUs (AMD EPYC).", "r²SCAN single point with electric field gradients (12 atoms, 540 k-points): 31 s on 4 vCPUs (AMD EPYC).", "r²SCAN single point (12 atoms, 540 k-points): 48 s on 4 vCPUs (AMD EPYC).", "Together these used 8.7 vCPU-minutes."]}}